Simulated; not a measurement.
{"property": "capture of carriers at a defect's level", "host": "rutile GeO₂", "formula": "GeO2", "space_group": "P4_2/mnm", "defect": "Ag on a site of Ge", "symbol": "Ag_Ge", "level": "(+1/0)", "series": ["Capture at the levels of Ag_Ge in rutile GeO₂", "Capture at the (+1/0) level of Ag_Ge in rutile GeO₂, alone and with a neighbouring defect", "Capture at the (+1/0) level of defects on a site of Ge in rutile GeO₂", "Capture at the (+1/0) level of Ag on a cation's site, in several hosts"], "method": "Every value is calculated by DFT, and not measured, in our plane-wave PAW DFT code. Each is under its method's name: the screened hybrid HSE06; DD-r²SCAN, which is r²SCAN with a share of 1/ε∞ = 0.249 of unscreened exact exchange; the middle-range hybrid HISS; or plain r²SCAN, whose gap is too narrow. The cell has 144 sites, on r²SCAN's lattice, with one mean-value k-point and smooth cutoffs centred on 510 eV (HSE06 and HISS) and 540 eV (DD-r²SCAN and r²SCAN). Each charge's start came from a search of many sites, shapes and spins in r²SCAN and HSE06. HSE06 relaxed those starts. To find two states that a downhill path joins, one charge's structure is then given the other charge and relaxed. Each method relaxed both states at those spins, and followed each along the line through the minima, with closed shells kept unpolarised. Lower electronic states were searched for at both minima's structures, and not at the other points. The points take a looser SCF tolerance than the default, which moved a test's energy by under 0.2 meV. Where the carrier leaves its orbital on the defect, the difference of the two curves is extended as a straight line. Levels have Kumagai and Oba's correction (Phys. Rev. B 89, 195205), and count from that method's own band edges. The ions beyond the cell are added, as a second vibration that a point charge displaces, to the relaxation energies, Huang–Rhys factors, light, barriers and cross-sections. Cross-sections follow Alkauskas, Yan and Van de Walle (Phys. Rev. B 90, 075202), on each method's anharmonic curves. All take HSE06's electron–phonon coupling with the bands within 26 meV of the edge, uncorrected for the cell's charge, and a point charge's Sommerfeld factor at HSE06's harmonic mean mass. That analysis is by our own code. There is no spin–orbit coupling, dispersion term, vibrational entropy or narrowing of the gap by vibrations.", "lab_check": {"result": "This kind missed most of the marks that were set before it was compared with measurements. Only its levels passed. The figures are HSE06's, mostly for Si, Ge and GaN, and no gate oxide or silicon nitride was checked.", "levels": "Passed in HSE06 and DD-r²SCAN, and missed in the other two. 55 of 57 were found, and missed by 0.13 eV on average (10% of the gap), and by up to 0.67. DD-r²SCAN's missed by 0.13, HISS's by 0.18 and r²SCAN's by 0.28. Differences within a host missed by 0.14 eV, which is 90% of their mean size, though those over 0.2 eV had the right sign in 93% of pairs. The only three in oxides (Ga₂O₃ and ZnO) were all about 0.4 eV too shallow (34 to 71% of their depth). HSE06's gaps of GaN and AlN are 8% too narrow, and the other hybrids' 5 to 16% too wide. Oxides' gaps may be further off.", "relaxation_energies": "Missed. 20 were too large by 0.17 eV on average (53% of the measured mean), as an offset and not a factor, and the other hybrids' were larger still. In GaN about 0.07 eV of that comes from how the measured ones are defined. Changes within a host were good to 28%, and those over 0.1 eV had the right sign in 96% of pairs. Ten phonon energies were 37% too low, largely as they leave out the ions beyond the cell.", "light": "Missed. All 16 energies were too low, by 0.45 eV on average (17%; DD-r²SCAN's missed by 12% and HISS's by 11%) and by up to 1.3 in ZnO, though changes over 0.2 eV within a host all had the right sign. Ten widths in GaN were within 11% on average, but their order was unreliable.", "cross_sections": "Missed badly. 30 of 44 got a value. The 16 that release under three times their relaxation energy were off by a median factor of 10, and by up to 10⁵. The other 14 were off by a median factor of about 6,000, and by up to 10¹⁰ or more, nearly all too low, as were all 7 at attractive centres.", "barriers": "Missed. The cross-sections' own had a value for only 11, which missed by 0.02 eV on average, or as much as their size. Of the 16 classical barriers on the curves, 8 were under 0.1 eV, and the rest were 0.12 to 2.3 eV. So a high barrier or a small cross-section here doesn't show that the real capture is slow."}, "known_error": "A random sample, of 69 levels of 25 defects, was repeated in HSE06 in a cell about twice as large, at one k-point. In gaps over 2 eV the levels moved by 0.3% of the gap on average, the relaxation energies by 1.5% of their mean and the barriers by 5% of theirs. In narrower gaps those were 1.3%, 7% and 27%, the last mostly in a few cases. Cross-sections typically moved under twofold, but at worst by over 10⁵ (in Ge). By the later, fuller set of those repeats, about one in nine distances between the minima, and one in seven Huang–Rhys factors, moved by 10% or more. Searching 26 crossings in all coordinates changed their barriers by about 20% of their mean, and lowered 5 by over 0.1 eV. In a small cell, VASP's HSE06 repeated 172 sums of the two relaxation energies to 0.3% of their mean in the wider gaps, and to 0.5% in the narrower. In one more it ended in another electronic state, and was 55% higher. A barrier that rests on an extended curve is rough. Searching 47 defects again, with three times the random moves, found a state that was over 0.1 eV lower at 5 of their 154 stable charges (3%), all in oxides.", "definitions": "Q is the mass-weighted distance along the straight line from the higher charge's minimum (x = 0) to the lower's (x = 1). A charge's relaxation energy is its energy at the other's structure above its own minimum. Its phonon energy is from the cell's curvature along Q about that minimum, and its Huang–Rhys factor counts the phonons in its relaxation. A barrier on the curves is the least classical energy at which the two states meet, with the carrier at its band's edge. Tunnelling or a crossing off the line can make a real activation energy far lower, and a repulsive centre's field adds to it. Marcus's is (released − λ)²/4λ, for the mean relaxation energy λ, where the two are within twofold. A capture is inverted if it releases more than the final charge's relaxation energy. Light's energies are vertical ones, between the level and that band's edge. They're given where they lie in the gap and both charges keep the carrier on the defect, and don't show that it glows. A width is at half height, for a Gaussian. It takes one vibration along the line for all those in the cell, and so is narrower than they would give wherever soft and stiff ones both take part. A cross-section is for direct capture by many phonons alone, into one final structure, and is the coefficient over √(3kT/m), with the density-of-states mass. It leaves out capture through excited or hydrogen-like states, other vibrations, Auger capture and light, so a real one can be far larger. The carrier is taken to be in its band, though many oxides trap holes by themselves. A host's atom between the sites, with an empty site beside it, has sometimes just swung aside by about 1 Å, with its bonds whole. A small v is a vacancy.", "notes_with_values_in_HSE06_unless_they_name_another_method": ["Some of these results are doubtful; see the notes after them."], "band_gap_eV": {"HSE06": 3.77, "DD-r²SCAN": 5.0, "HISS": 5.04, "r²SCAN": 2.5}, "level_above_valence_band_eV": {"HSE06": 0.79, "DD-r²SCAN": 1.19, "HISS": 1.12, "r²SCAN": 0.23}, "distance_between_the_minima_u½Å": {"HSE06": 1.09, "DD-r²SCAN": 1.12, "HISS": 1.15, "r²SCAN": 0.99}, "longest_move_of_an_atom_Å": {"HSE06": 0.11, "DD-r²SCAN": 0.11, "HISS": 0.12, "r²SCAN": 0.09}, "part_of_each_relaxation_energy_from_ions_beyond_the_cell_eV": 0.32, "states": [{"charge": 1, "net_spin_μB": 0, "structure_in_HSE06": "One Ag lies on a 6-fold site of Ge, with 6 O at 1.94 to 1.95 Å.", "relaxation_energy_eV": {"HSE06": 0.85, "DD-r²SCAN": 0.9, "HISS": 0.96, "r²SCAN": 0.7}, "phonon_energy_meV": {"HSE06": 63, "DD-r²SCAN": 63, "HISS": 65, "r²SCAN": 59}, "Huang_Rhys_factor": {"HSE06": 12.0, "DD-r²SCAN": 13.0, "HISS": 13.0, "r²SCAN": 10.0}}, {"charge": 0, "net_spin_μB": 1, "structure_in_HSE06": "One Ag lies on a 6-fold site of Ge, with 6 O at 1.97 to 2.05 Å.", "relaxation_energy_eV": {"HSE06": 0.94, "DD-r²SCAN": 0.98, "HISS": 1.05, "r²SCAN": 0.8}, "phonon_energy_meV": {"HSE06": 65, "DD-r²SCAN": 66, "HISS": 67, "r²SCAN": 63}, "Huang_Rhys_factor": {"HSE06": 13.0, "DD-r²SCAN": 14.0, "HISS": 14.0, "r²SCAN": 11.0}}], "electron_capture": {"reaction": "Ag_Ge(+1) + e⁻ → Ag_Ge(0)", "centre": "attractive", "energy_released_eV": {"HSE06": 2.98, "DD-r²SCAN": 3.81, "HISS": 3.92, "r²SCAN": 2.28}, "barrier_rests_on_an_extended_curve_in": "HSE06, DD-r²SCAN, HISS and r²SCAN", "Marcus's_barrier_eV": {"HSE06": 1.22, "DD-r²SCAN": 2.19, "HISS": 2.12, "r²SCAN": 0.78}, "emitted_light_eV": {"HSE06": 2.05, "DD-r²SCAN": 2.82, "HISS": 2.87, "r²SCAN": 1.48}, "its_width_at_0_K_eV": {"HSE06": 0.63, "DD-r²SCAN": 0.65, "HISS": 0.67, "r²SCAN": 0.59}, "absorbed_light_that_frees_the_carrier_eV": {"DD-r²SCAN": 4.7, "HISS": 4.88}, "doubts_on_the_cross_section": "In HSE06 the capture releases over three times its relaxation energy, where one vibration gives far too little, and other routes usually take over. An attractive centre often captures much faster through its hydrogen-like states.", "direct_multiphonon_cross_section_at_300_K_cm²": {"HSE06": 6.7e-23, "DD-r²SCAN": "under 1e-24", "HISS": "under 1e-24", "r²SCAN": 2.7e-20}, "in_HSE06": {"coupling_eV_per_u½Å": 0.012, "coupling_taken_at": "Ag_Ge(0)", "Sommerfeld_factor_at_300_K": 6.5, "coefficient_at_300_K_cm³_per_s": 1.5e-15, "cross_section_cm²": {"150 K": 4.5e-23, "450 K": 2.6e-22}, "its_activation_energy_near_300_K_eV": 0.06}}, "hole_capture": {"reaction": "Ag_Ge(0) + h⁺ → Ag_Ge(+1)", "centre": "neutral", "energy_released_eV": {"HSE06": 0.79, "DD-r²SCAN": 1.19, "HISS": 1.12, "r²SCAN": 0.23}, "barrier_on_the_curves_eV": {"HSE06": 0.0, "DD-r²SCAN": 0.03, "HISS": 0.01, "r²SCAN": 0.09}, "Marcus's_barrier_eV": {"HSE06": 0.0, "DD-r²SCAN": 0.02, "HISS": 0.0, "r²SCAN": 0.09}, "emitted_light_eV": {"DD-r²SCAN": 0.3, "HISS": 0.16}, "absorbed_light_that_frees_the_carrier_eV": {"HSE06": 1.73, "DD-r²SCAN": 2.18, "HISS": 2.17, "r²SCAN": 1.02}, "doubts_on_the_cross_section": "The coupling along the line is very weak, as it is where symmetry forbids it, so other vibrations, or a band just past the edge, may carry the capture.", "direct_multiphonon_cross_section_at_300_K_cm²": {"HSE06": 2.9e-22, "DD-r²SCAN": 2.1e-22, "HISS": 3e-22, "r²SCAN": 1.5e-23}, "its_range_among_the_hybrids_in_decades": 0.2, "in_HSE06": {"coupling_eV_per_u½Å": 0.0, "coupling_taken_at": "Ag_Ge(+1)", "Sommerfeld_factor_at_300_K": 1.0, "coefficient_at_300_K_cm³_per_s": 3e-15, "cross_section_cm²": {"150 K": 4.4e-22, "450 K": 2.2e-22}, "its_activation_energy_near_300_K_eV": -0.02}}, "agreement_between_methods": {"the_level_lies": {"in the gap's lower half": "HSE06, DD-r²SCAN, HISS and r²SCAN"}, "the_lower_barrier_on_the_curves_is": {"the hole's": "HSE06, DD-r²SCAN, HISS and r²SCAN"}, "the_electron's_capture_is": {"inverted": "HSE06, DD-r²SCAN, HISS and r²SCAN"}, "the_hole's_capture_is": {"not inverted": "HSE06 and r²SCAN", "inverted": "DD-r²SCAN and HISS"}, "range_of_λ_among_the_hybrids_as_percent_of_its_mean": 11}, "atoms_in_HSE06": {"orbital_that_takes_the_carrier": "By Löwdin's projections at x = 0.5 and one k-point, which can make like atoms differ, it has 30% on Ag1 (mostly d), 18% on O2 (mostly p), 18% on O1 (mostly p), 5% on O3 (mostly p), 5% on O6 (mostly p) and 5% on O4 (mostly p), and 3% on the half of the atoms that is furthest from the defect.", "bonds_and_near_distances_that_change_most_Å_from_+1_to_0": ["O1–Ag1 1.944 → 2.052", "O2–Ag1 1.944 → 2.052", "O1–Ge4 1.895 → 1.823", "Ge1–O1 1.895 → 1.823", "O2–Ge2 1.895 → 1.823", "Ge3–O2 1.895 → 1.823"], "columns": "atom | place at x = 0, in Å from the defect's middle | move to x = 1, in Å | moments at x = 0 and 1, in μB | Bader charges likewise", "nearest_atoms": ["Ag1 | 0.00 0.00 0.00 | 0.00 0.00 0.00 | 0.00 0.41 | 1.70 1.59", "O1 | -1.38 1.38 0.00 | -0.08 0.08 0.00 | 0.00 0.17 | -1.09 -1.20", "O2 | 1.38 -1.38 0.00 | 0.08 -0.08 0.00 | 0.00 0.17 | -1.10 -1.20", "O3 | 0.87 0.87 -1.52 | 0.01 0.01 -0.01 | 0.00 0.04 | -1.07 -1.13", "O5 | 0.87 0.87 1.52 | 0.01 0.01 0.01 | 0.00 0.04 | -1.07 -1.13", "O6 | -0.87 -0.87 1.52 | -0.01 -0.01 0.01 | 0.00 0.04 | -1.07 -1.13", "Ge1 | -2.22 2.22 -1.47 | -0.01 0.01 0.02 | 0.00 0.01 | 2.64 2.64", "Ge2 | 2.22 -2.22 -1.47 | 0.01 -0.01 0.02 | 0.00 0.01 | 2.64 2.64", "Ge3 | 2.22 -2.22 1.47 | 0.01 -0.01 -0.02 | 0.00 0.01 | 2.64 2.64", "Ge4 | -2.22 2.22 1.47 | -0.01 0.01 -0.02 | 0.00 0.01 | 2.64 2.64", "O7 | 3.05 -3.05 0.00 | 0.05 -0.05 0.00 | 0.00 0.02 | -1.30 -1.32"]}, "curves_in_HSE06": {"columns": "x | Q in u½Å | the cell's energy in eV above its own minimum, of Ag_Ge(+1) | of Ag_Ge(0). Brackets mark a point that the curve leaves out, as one charge's electrons are changing their state there or before it, and a dash one that wasn't obtained.", "points": ["-2.02 | -2.20 | 2.625 | –", "-1.52 | -1.65 | 1.418 | –", "-1.02 | -1.11 | 0.614 | –", "-0.51 | -0.55 | 0.147 | (1.163)", "0.00 | 0.00 | 0.000 | 0.613", "0.25 | 0.27 | 0.034 | 0.344", "0.50 | 0.54 | 0.136 | 0.152", "0.75 | 0.82 | 0.302 | 0.038", "1.00 | 1.09 | 0.531 | 0.000", "1.48 | 1.61 | 1.141 | 0.140", "1.99 | 2.17 | (1.968) | 0.602", "2.51 | 2.74 | (2.817) | 1.404", "3.05 | 3.33 | – | 2.606"]}, "host_crystal": {"primitive_cell_Å": ["0.0000 0.0000 2.8701", "4.4116 0.0000 0.0000", "0.0000 4.4116 0.0000"], "supercell_matrix": [[3, 0, 2], [-3, 2, 0], [-3, 0, 2]], "nearest_image_Å": 12.3, "means_over_directions_in_r²SCAN": {"optical_permittivity": 4.02, "static_permittivity": 13.1, "mean_longitudinal_optical_phonon_meV": 91}, "masses_of_one_band_and_valley_in_HSE06": {"electron": {"density_of_states": 0.27, "harmonic_mean": 0.27}, "hole": {"density_of_states": 1.3, "harmonic_mean": 1.3}}}, "notes_on_the_results": {"notes_with_values_in_HSE06_unless_they_name_another_method": ["This Ag_Ge(+1) lies 0.06 eV above the lowest that was found at that charge. The level between the two charges' lowest states is at 0.85 eV from the valence band's edge."]}, "run_times": ["HSE06 relaxation and search for lower electronic states in our DFT code, 3 runs (144 atoms): 21 to 28 s each on one H100.", "HSE06 in our DFT code: both charges' relaxations, the points of both curves, and the searches for lower electronic states (144 atoms): 144 s on one H100.", "HSE06 relaxation of the perfect supercell, and band edges in the primitive cell, in our DFT code (144 atoms): 15 s on one H100.", "HSE06 electron–phonon couplings with the band edges in our DFT code (144 atoms): 104 s on one H100.", "DD-r²SCAN in our DFT code: both charges' relaxations, the points of both curves, and the searches for lower electronic states (144 atoms): 229 s on one H100.", "DD-r²SCAN relaxation of the perfect supercell, and band edges in the primitive cell, in our DFT code (144 atoms): 16 s on one H100.", "HISS in our DFT code: both charges' relaxations, the points of both curves, and the searches for lower electronic states (144 atoms): 187 s on one H100.", "HISS relaxation of the perfect supercell, and band edges in the primitive cell, in our DFT code (144 atoms): 26 s on one H100.", "r²SCAN in our DFT code: both charges' relaxations, the points of both curves, and the searches for lower electronic states (144 atoms): 644 s on 32 vCPUs (Intel Xeon 6975P-C).", "r²SCAN relaxation of the perfect supercell, and band edges in the primitive cell, in our DFT code (144 atoms): 33 s on 32 vCPUs (Intel Xeon)."]}